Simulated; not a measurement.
{"formula": "Ce3IBr7", "space_group": "P3m1", "property": "magnetic ground state among collinear orders", "method": {"name": "r²SCAN+rVV10", "program": "dft", "known_error": "On compounds of Ce, Yb and the actinides in our tests, it told rightly whether a magnet has a net moment or is an antiferromagnet in 29 of 41, and gave moments to 30 of 43 that have no magnetic order. Its competing phases and elements may have used any of our builds. Put on one zero, their energies agreed within 0.13 meV per atom in nine of ten, but about one magnetic run in fifty ended in another state."}, "notes": ["The moments are spins alone, and a site's is that within a sphere whose radius is about 0.4 of its atom's shortest bond.", "The values with spin–orbit coupling rest on a further run, with no atom moved and the spins started along c. All the others leave it out. A small change in Ce's spin doesn't show that the coupling matters little.", "The polarisation is averaged over about 0.1 eV.", "r²SCAN leaves the 4f electron of trivalent Ce at the Fermi level, which can make an insulator a metal. A partly filled 4f shell has several states in r²SCAN, and a calculation can end in one that is up to 0.1 eV per atom above the lowest.", "Without a U, r²SCAN+rVV10 can turn an insulating oxide or halide with moments into a metal.", "r²SCAN+rVV10 can give a metal moments that are too large, or that the real one lacks, and can choose the wrong order.", "The moment on Ce is the spin alone, without the orbital moment, which opposes the spin and is usually larger."], "caution": "Some of these results are doubtful; see the notes after them.", "structure": {"cell": {"a": 8.851, "c": 6.467}, "sites": [["Ce", "3d", 0.1683, 0.8317, 0], ["I", "1a", 0, 0, 0.3013], ["Br", "1b", "1/3", "2/3", 0.739], ["Br", "3d", 0.4898, 0.5102, 0.2495], ["Br", "3d", 0.8375, 0.1625, 0.7676]], "relaxed_in": "r²SCAN+rVV10", "starting_structure": "a calculated one from the Alexandria database"}, "values": {"magnetic_order": "ferromagnetic", "kind_of_order_is_decided_in_this_method": false, "net_moment_μB_per_formula_unit": 4.0, "magnetisation_T": 0.11, "site_moments_μB": {"Ce": 1.27}, "spin_polarisation_at_fermi_level_percent": 100, "whole_band_gap_of_the_insulating_spin_eV": 4.2, "with_spin_orbit": {"sizes_of_spin_moments_μB": {"Ce": 1.26}, "net_spin_moment_μB_per_formula_unit": 3.96}, "without_it_on_the_same_k_points": {"sizes_of_spin_moments_μB": {"Ce": 1.28}, "net_spin_moment_μB_per_formula_unit": 4.0}, "list_of_orders": [{"order": "spins opposed in none of the Ce–Ce pairs at 4.38 Å, none at 4.49 Å and all at 6.46 Å", "energy_meV_per_magnetic_atom": -33}, {"order": "spins opposed in 2/3 of the Ce–Ce pairs at 4.38 Å, none at 4.49 Å and all at 6.46 Å", "energy_meV_per_magnetic_atom": -29}, {"order": "spins opposed in 2/3 of the Ce–Ce pairs at 4.38 Å, none at 4.49 Å and none at 6.46 Å", "energy_meV_per_magnetic_atom": -29}, {"order": "spins opposed in none of the Ce–Ce pairs at 4.38 Å, 2/3 at 4.49 Å and none at 6.46 Å", "energy_meV_per_magnetic_atom": -23}, {"order": "parallel spins", "energy_meV_per_magnetic_atom": 0}]}, "ground_state": {"method": "r²SCAN+rVV10", "program": "dft", "energy_above_hull_meV_per_atom": 104}, "notes_on_the_results": {"notes": ["By their coarse meshes of k-points, the list's energies can be several meV off.", "The magnetic order is undecided, since the runs disagree on how the lowest states rank. One of them has a net moment of 1.4 μB per formula unit, and the values are for another.", "This is the lowest state found from 14 collinear starts. The list's distances and energies, per Ce, are from rougher runs with fewer k-points, on the structure relaxed from parallel spins. With the two compared states relaxed and with the full k-points, the best other state lies 67 meV per Ce higher. The list leaves out further states, from −23 up.", "The rougher runs and the final ones disagree by far more than their k-points explain, so they probably reached different fillings of the orbitals. So the differences from parallel spins in the list aren't couplings of the spins, and the order is in doubt.", "The ground state's Fermi level lies less than 0.1 eV above a gap of about 0.4 eV, with 1 electron between them for every 11 atoms. It is a half-metal, with its gap in the minority spin.", "Spin–orbit coupling takes the ground state's density of states at the Fermi level from 1.02 to 0.73 per eV per atom. So large a change may come from a sharp peak, and is then unreliable."]}}